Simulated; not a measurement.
{"formula": "C12H12N4NiO4", "space_group": "Fddd", "property": "orbital make-up of the electronic states", "method": {"name": "r²SCAN+rVV10, with Löwdin's projections of the states", "program": "our DFT code", "known_error": "In our tests on 61 crystals, our DFT code and VASP agreed within 0.05 eV on a centre and 1 point on a share nine times in ten, but another choice of orbitals often changes a share by 10 to 60% of itself, and typically moves a centre by 0.1 eV, or by 0.3 for an early metal's d and 0.7 for a metal's p."}, "notes": ["Our DFT code projects the states on free atoms' orbitals, made orthogonal by Löwdin's method, and our own script averages over energy, so counts and shares are approximate.", "A shell's centre is the mean energy of the middle 80% of its filled states, over all its element's atoms, and its marks are the means around their 10% and 90% points. Its count includes its share of the bonds, so a formally empty shell has one too.", "Energies are from the valence-band top, and states are counted down to −12 eV. A shell may have gaps between its marks, so its centre is a mean and needn't be a level. Weight in a distant band can pull a mark far out, and the centre too.", "The shares of the highest filled and the lowest empty state are means over any states that are degenerate with them. Those within 0.3 eV can differ, since a flatter band nearby can outweigh that state.", "The rest of the states lies in shells that aren't named, such as most elements' outer s, or in no orbital, as between the atoms. Most metals' empty p shells aren't projected on, so their neighbours' counts and shares take in part of that weight.", "The remaining notes are on the crystal's structure and ground state.", "Without a U, the gap in r²SCAN+rVV10 of a compound with moments on an open d shell can be several times too narrow.", "r²SCAN+rVV10 can choose the wrong magnetic order, or give one to a crystal that really has none."], "caution": "Some of these results are doubtful; see the notes after them.", "structure": {"origin_choice": 2, "cell": {"a": 5.409, "b": 16.546, "c": 29.26}, "sites": [["Ni", "8a", 0.125, 0.125, 0.125], ["C", "16f", 0.125, 0.5782, 0.125], ["C", "16g", 0.125, 0.125, 0.2918], ["C", "32h", 0.0279, 0.0601, 0.2663], ["C", "32h", 0.034, 0.0626, 0.2194], ["O", "32h", 0.0814, 0.2935, 0.8754], ["N", "16g", 0.125, 0.125, 0.0549], ["N", "16g", 0.125, 0.125, 0.3377], ["H", "32h", 0.0339, 0.262, 0.4495], ["H", "32h", 0.0825, 0.0739, 0.3551], ["H", "32h", 0.045, 0.2573, 0.5335]], "relaxed_in": "r²SCAN+rVV10", "starting_structure": "a measured one from the Crystallography Open Database"}, "values": {"filled_shells": {"Ni 3d": {"electrons_per_atom": 8.3, "centre_eV": -1.58, "lower_mark_eV": -4.4, "upper_mark_eV": -0.4}, "C 2p": {"electrons_per_atom": 2.6, "centre_eV": -5.71, "lower_mark_eV": -10.3, "upper_mark_eV": -1.6}, "O 2p": {"electrons_per_atom": 4.7, "centre_eV": -4.72, "lower_mark_eV": -8.4, "upper_mark_eV": -1.9}, "N 2p": {"electrons_per_atom": 3.9, "centre_eV": -5.35, "lower_mark_eV": -10.1, "upper_mark_eV": -0.7}, "H 1s": {"electrons_per_atom": 0.6, "centre_eV": -6.93, "lower_mark_eV": -10.7, "upper_mark_eV": -3.8}}, "shares_within_0.3_eV_of_the_valence_band_top_percent": {"N 2p": 33, "Ni 3d": 32, "C 2p": 15, "O 2p": 12, "H 1s": 1, "the rest": 6}, "shares_within_0.3_eV_of_the_conduction_band_bottom_percent": {"C 2p": 48, "O 2p": 47, "H 1s": 1, "Ni 3d": 1, "the rest": 5}, "shares_of_the_highest_filled_state_percent": {"Ni 3d": 39, "N 2p": 23, "O 2p": 21, "C 2p": 5, "H 1s": 2, "the rest": 10}, "shares_of_the_lowest_empty_state_percent": {"C 2p": 51, "O 2p": 43, "H 1s": 1, "the rest": 5}}, "ground_state": {"method": "r²SCAN+rVV10", "program": "our DFT code", "energy_above_hull_meV_per_atom": 154, "magnetic_order": "antiferromagnetic"}, "notes_on_the_results": {"notes": ["What a shell has below the lowest energy that is counted, as in the 2s bands of N, O and F, is left out, so its count can be short. That limit may run through a band here, so the marks and centres of C 2p, N 2p and H 1s may depend on it."]}, "run_times": {"this_property": ["Our DFT code, r²SCAN+rVV10 single point with density of states (132 atoms, 3×3×3 k-mesh, 168-point k-mesh for the density of states, spin-polarised): 16 min on 16 vCPUs (AMD EPYC)."]}}